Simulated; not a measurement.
{"formula": "HfTi2Ni2Pd2As4", "space_group": "Pm", "property": "relaxed structure and formation energy", "method": {"name": "r²SCAN", "program": "dft", "known_error": "On compounds other than oxides and halides in our tests, it missed measured formation enthalpies by 0.06 eV per atom and volumes by 1.6% on average. Its competing phases and elements may have used any of our builds. Put on one zero, their energies agreed within 0.13 meV per atom in nine of ten, but about one magnetic run in fifty ended in another state."}, "notes": ["A learned potential took the relaxation's first steps, and DFT finished it. No distortion of lower symmetry was looked for, except any that an order of spins or orbitals brings, so the crystal may be unstable against one.", "The values with spin–orbit coupling rest on a further run, with no atom moved. All the others leave it out.", "The hull is built from a list of measured and predicted phases of these elements, in the same method. Most of those were relaxed by a learned potential and then loosely by DFT, which in a few left the potential's cell as it was.", "In our tests the cohesive energies of 22 transition metals missed by 0.4 eV per atom on average, and a compound carries its elements' errors in proportion.", "The states at the Fermi level are averaged over about 0.1 eV.", "A label such as Ti1 counts that element's sites, in the structure's order.", "The formation energy is relative to hcp Hf, ω-Ti (lower in r²SCAN than its usual form), ferromagnetic fcc Ni, fcc Pd (ferromagnetic in r²SCAN, unlike the real metal; the moments lower that metal by about 10 meV per Pd atom) and black As (not its usual form).", "Our list of phases has no other structure of this formula, so none was compared."], "structure": {"cell": {"a": 6.274, "b": 3.761, "c": 7.428, "beta": 91.42}, "sites": [["Hf", "1a", 0, 0, 0], ["Ti", "1b", 0.0728, 0.5, 0.3677], ["Ti", "1b", 0.5677, 0.5, 0.497], ["Ni", "1a", 0.3964, 0, 0.2423], ["Ni", "1b", 0.6815, 0.5, 0.128], ["Pd", "1a", 0.8856, 0, 0.625], ["Pd", "1b", 0.1766, 0.5, 0.7517], ["As", "1a", 0.2977, 0, 0.5458], ["As", "1a", 0.7739, 0, 0.3035], ["As", "1b", 0.3035, 0.5, 0.075], ["As", "1b", 0.7357, 0.5, 0.8161]], "relaxed_in": "r²SCAN", "before_relaxation": {"source": "a calculated one from the Open Quantum Materials Database", "space_group": "Pm", "cell": {"a": 6.264, "b": 3.788, "c": 7.486, "beta": 91.28}, "sites": [["Hf", "1a", 0, 0, 0], ["Ti", "1b", 0.073, 0.5, 0.3695], ["Ti", "1b", 0.5692, 0.5, 0.4957], ["Ni", "1a", 0.3923, 0, 0.2443], ["Ni", "1b", 0.6845, 0.5, 0.1294], ["Pd", "1a", 0.8853, 0, 0.6274], ["Pd", "1b", 0.1816, 0.5, 0.7537], ["As", "1a", 0.2984, 0, 0.5482], ["As", "1a", 0.7752, 0, 0.3051], ["As", "1b", 0.3028, 0.5, 0.0769], ["As", "1b", 0.7309, 0.5, 0.8163]]}}, "values": {"formation_energy_eV_per_atom": -0.776, "energy_above_hull_meV_per_atom": 16, "cohesive_energy_eV_per_atom": 4.84, "band_gap_eV": 0.0, "states_at_fermi_level_per_eV_per_atom": 0.16, "unenhanced_sommerfeld_coefficient_mJ_per_K2_per_mol_of_atoms": 0.39, "density_g_per_cm3": 8.57, "volume_Å3_per_atom": 15.93, "magnetic_order": "none", "formation_energy_with_spin_orbit_eV_per_atom": -0.775, "band_gap_with_spin_orbit_eV": 0.0, "states_at_fermi_level_with_spin_orbit_per_eV_per_atom": 0.16, "dimensions_of_bonding": 3, "is_polar": true, "nearest_neighbours_Å": {"Ni–As": 2.32, "Pd–As": 2.47, "Ti–As": 2.56, "Hf–As": 2.69}, "neighbours": {"Hf": "5 As (1 at 2.69, 2 at 2.72 and 2 at 2.84 Å), 3 Pd (1 at 2.86 and 2 at 2.87 Å), 3 Ni (2 at 2.92 and 1 at 3.03 Å) and 2 Ti at 3.34 Å", "Ti1": "5 As (1 at 2.64, 2 at 2.68 and 2 at 2.69 Å), 3 Pd (1 at 2.91 and 2 at 2.95 Å), 3 Ni (2 at 2.94 and 1 at 3.00 Å), 2 Ti at 3.23 and 3.33 Å and 2 Hf at 3.34 Å", "Ti2": "5 As (2 at 2.56, 1 at 2.57 and 2 at 2.71 Å), 3 Ni (1 at 2.85 and 2 at 2.86 Å), 3 Pd (2 at 2.88 and 1 at 3.14 Å) and 2 Ti at 3.23 and 3.33 Å [1 more As at 3.51 Å]", "Ni1": "4 As (2 at 2.32, 1 at 2.35 and 1 at 2.40 Å), 2 Ni at 2.74 Å, 4 Ti (2 at 2.86 and 2 at 2.94 Å) and 1 Hf at 3.03 Å [NiAs₄ tetrahedron, angles 96 to 116°]", "Ni2": "4 As (3 at 2.35 and 1 at 2.39 Å), 2 Ni at 2.74 Å, 2 Ti at 2.85 and 3.00 Å and 2 Hf at 2.92 Å", "Pd1": "4 As (1 at 2.47, 2 at 2.55 and 1 at 2.67 Å), 2 Pd at 2.77 Å, 1 Hf at 2.86 Å and 4 Ti (2 at 2.88 and 2 at 2.95 Å)", "Pd2": "4 As (1 at 2.51, 2 at 2.55 and 1 at 2.82 Å), 2 Pd at 2.77 Å, 2 Hf at 2.87 Å and 2 Ti at 2.91 and 3.14 Å", "As1": "1 Ni at 2.35 Å, 3 Pd (2 at 2.55 and 1 at 2.67 Å) and 4 Ti (2 at 2.56 and 2 at 2.68 Å)", "As2": "3 Ni (2 at 2.35 and 1 at 2.40 Å), 1 Pd at 2.47 Å, 4 Ti (2 at 2.69 and 2 at 2.71 Å) and 1 Hf at 2.69 Å", "As3": "3 Ni (2 at 2.32 and 1 at 2.39 Å), 1 Pd at 2.51 Å, 1 Ti at 2.64 Å and 2 Hf at 2.72 Å", "As4": "1 Ni at 2.35 Å, 3 Pd (2 at 2.55 and 1 at 2.82 Å), 1 Ti at 2.57 Å and 2 Hf at 2.84 Å"}, "shortest_distances_of_other_pairs_Å": {"Hf–Hf": 3.76}, "lowest_mixture_of_other_formulas": [{"formula": "Ti3Ni4As4", "space_group": "Pm", "share_of_atoms": 0.5, "formation_energy_eV_per_atom": -0.76, "structure_is_from": "OQMD"}, {"formula": "Hf3Pd4As4", "space_group": "Pm", "share_of_atoms": 0.283, "formation_energy_eV_per_atom": -0.847, "structure_is_from": "OQMD"}, {"formula": "HfPd5As", "space_group": "P4/mmm", "share_of_atoms": 0.097, "formation_energy_eV_per_atom": -0.684, "structure_is_from": "Alexandria"}, {"formula": "TiAs", "space_group": "P6_3/mmc", "share_of_atoms": 0.091, "formation_energy_eV_per_atom": -1.06, "structure_is_from": "the Materials Project"}, {"formula": "PdAs2", "space_group": "Pa-3", "share_of_atoms": 0.03, "formation_energy_eV_per_atom": -0.345, "structure_is_from": "the Materials Project"}], "energy_above_that_mixture_meV_per_atom": 16}, "notes_on_the_results": {"notes": ["Through its 5 As, Hf shares edges with 2 Hf, 2 Ti, 3 Ni and 3 Pd, and corners with 4 Ti, 5 Ni and 3 Pd. Through its 5 As, Ti1 shares edges with 2 Hf, 4 Ti, 3 Ni and 3 Pd, and corners with 4 Ti (Ti–As–Ti 137 to 142°), 5 Ni and 3 Pd. Through its 5 As, Ti2 shares edges with 4 Ti, 3 Ni and 3 Pd, and corners with 4 Hf, 4 Ti (Ti–As–Ti 137 to 142°), 3 Ni and 5 Pd. Through its 4 As, Ni1 shares edges with 1 Hf, 4 Ti and 2 Ni, and corners with 3 Hf, 2 Ti, 2 Ni (Ni–As–Ni 108°) and 6 Pd. Through its 4 As, Ni2 shares edges with 2 Hf, 2 Ti and 2 Ni, and corners with 2 Hf, 6 Ti, 2 Ni (Ni–As–Ni 106°) and 6 Pd. Through its 4 As, Pd1 shares edges with 1 Hf, 4 Ti and 2 Pd, and corners with 3 Hf, 2 Ti, 6 Ni and 2 Pd (Pd–As–Pd 95°). Through its 4 As, Pd2 shares edges with 2 Hf, 2 Ti and 2 Pd, and corners with 6 Ti, 6 Ni and 2 Pd (Pd–As–Pd 95°).", "No lower state came from starting with parallel or opposed spins.", "It has no gap, as the valence and conduction bands overlap, by at least 0.38 eV.", "With spin–orbit coupling it has no gap, as the valence and conduction bands overlap by at least 0.35 eV. Without it there is none, as they overlap by at least 0.38 eV. The two overlaps come from different k-points, so a change in them needn't all be the coupling's."]}, "run_times": {"relaxation_and_ground_state": ["The learned potential PET-OMat, first guess at the structure, which DFT may not use (11 atoms): 9 s on 4 vCPUs (AMD EPYC).", "r²SCAN single point, 4 runs (11 atoms): from 24 s (48 k-points, spin-polarised) to 30 s (200 k-points, light settings) on 4 vCPUs (AMD EPYC), summing to 1.9 min.", "r²SCAN single point, 9 runs: from 11 s (11 atoms, 192 k-points, spin-polarised, light settings) to 47 s (22 atoms, 100 k-points, spin-polarised, light settings) on 16 vCPUs (AMD EPYC), summing to 4.2 min.", "r²SCAN relaxation (11 atoms, 216 k-points, 6 steps): 23 s on 16 vCPUs (AMD EPYC).", "r²SCAN single point with band energies, 2 runs (11 atoms, 270 k-points): 35 s (bands at 371 k-points) and 66 s (bands at 1,164 k-points) on 16 vCPUs (AMD EPYC).", "r²SCAN single point with band energies (11 atoms, 270 k-points, bands at 15 k-points): 40 s on 4 vCPUs (AMD EPYC).", "r²SCAN single point with density of states (11 atoms, 96 k-points, 768-point k-mesh for the density of states): 21 s on 16 vCPUs (AMD EPYC).", "r²SCAN+SOC single point with density of states (11 atoms, 96 k-points, 768-point k-mesh for the density of states): 78 s on 16 vCPUs (AMD EPYC).", "r²SCAN+SOC single point with band energies (11 atoms, 96 k-points, bands at 15 k-points): 35 s on 16 vCPUs (AMD EPYC).", "Together these used 2.4 vCPU-hours."]}}